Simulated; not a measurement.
{"formula": "Sr2HfRuO6", "space_group": "I4/m", "property": "lattice thermal conductivity", "of": {"temperature_K": 300}, "method": {"name": "harmonic phonons by finite displacements in r²SCAN", "program": "The DFT code for the forces and phonopy 4.13 for the interpolation, with our own scripts for the force constants and sums"}, "notes": ["The electrons are smeared by 0.15 eV, which weakens any anomaly that comes from the Fermi surface.", "The k-points can move a metal's low modes far: in our tests a denser mesh raised one by half in one metal, and made a large imaginary one real in another.", "The spectrum is that of this magnetic state, and weak moments that the real metal lacks could hide an instability.", "r²SCAN can invent an imaginary mode in a magnetic metal: in our test it gave a stable ferromagnet (hcp Co) a large one, in two programs.", "Wavevectors q are in the reciprocal axes of the conventional cell.", "The values leave out spin–orbit coupling.", "The remaining notes are on the crystal's structure and ground state.", "Without a U, r²SCAN can turn an insulating oxide or halide with moments into a metal.", "The magnetic orders were compared without spin–orbit coupling, which is strong on Ru, and can change which is lowest.", "r²SCAN can give a metal moments that are too large, or that the real one lacks, and can choose the wrong order."], "caution": "Some of these results are doubtful; see the notes after them.", "values": {"conductivity_W_per_m_K": null}, "structure": {"cell": {"a": 5.643, "c": 8.088}, "sites": [["Sr", "4d", 0, 0.5, 0.25], ["Hf", "2a", 0, 0, 0], ["Ru", "2b", 0, 0, 0.5], ["O", "4e", 0, 0, 0.2541], ["O", "8h", 0.2157, 0.2937, 0]], "relaxed_in": "r²SCAN", "starting_structure": "a calculated one, made by putting other elements into a structure from the Materials Project or the Crystallography Open Database and relaxing it with the learned potential PET-OMat"}, "ground_state": {"method": "r²SCAN", "program": "dft", "energy_above_hull_meV_per_atom": 8, "magnetic_order": "ferromagnetic"}, "notes_on_the_results": {"notes": ["No conductivity was calculated, since the Boltzmann equation needs every phonon to be real.", "Harmonic force constants are symmetric, but those from this crystal's frozen waves depart from that by up to 1.8 eV/Å², where under 0.01 is usual. So the waves' forces are unsound, perhaps because the electrons didn't keep one state as the atoms moved, and they don't show whether the crystal would distort. None of the spectrum's numbers counts as a value.", "The imaginary modes weren't calculated again with more k-points, although too few can make one where the bands are steep.", "There are imaginary modes at 3 of the 4 wavevectors that were calculated. The lowest calculated mode is 1240i cm⁻¹ at the zone-boundary point q = (0, 0, 1). It has 100% of its kinetic energy on O, and moves the atoms mostly perpendicular to c. O moves furthest.", "The remaining notes are on the crystal's structure and ground state.", "The Ru ions lie on a symmetry axis and, by a rough count from the net moment, may have their d level partly filled. Uniform strains that split it led to no clearly lower state, but no run started from a Jahn–Teller distortion that alternates from ion to ion. So r²SCAN could have missed a gap that needs such a distortion, or an order of the orbitals or charges."], "on_the_method": {"known_error": "This calculation's forces are unsound, so the errors that the method had in our tests don't apply to it."}}, "run_times": {"this_property": ["r²SCAN single point, 47 runs (spin-polarised): from 18 s (10 atoms, 8×8×8 k-mesh) to 2.6 min (20 atoms, 256 k-points) on 16 vCPUs, summing to 78 min.", "phonopy, phonon spectrum and thermal properties from given force constants (10 atoms): 2 s on 4 vCPUs (AMD EPYC).", "phonopy, phonon density of states from given force constants (10 atoms): 1 s on 4 vCPUs (AMD EPYC).", "Together these used 21 vCPU-hours."]}}